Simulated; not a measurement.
{"formula": "Y6NiAl2", "space_group": "P-62m", "property": "magnetic moments under pressure", "method": {"name": "r²SCAN, from cells of slightly less and more volume with the shape and atoms relaxed, at 0 K", "program": "dft", "known_error": "In our tests of r²SCAN on three strongly magnetic metals, the net moment's fall with pressure was within 12% of the measured one in two of them, but three times too small in YFe₂, and in 29 crystals whose d ln m/d ln V was 1 or more, another meta-GGA found no magnetic order in half, and typically differed by a factor of two in the rest."}, "notes": ["The remaining notes are on the crystal's structure and ground state.", "r²SCAN can give a metal moments that are too large, or that the real one lacks, and can choose the wrong order."], "structure": {"cell": {"a": 8.575, "c": 3.758}, "sites": [["Y", "3f", 0.4061, 0, 0], ["Y", "3g", 0.758, 0, 0.5], ["Ni", "1a", 0, 0, 0], ["Al", "2d", "1/3", "2/3", 0.5]], "relaxed_in": "r²SCAN", "starting_structure": "a calculated one from the Alexandria database"}, "values": {"log_moment_slope_with_log_volume": 0.15, "hydrostatic_bulk_modulus_GPa": 56.8}, "ground_state": {"method": "r²SCAN", "program": "dft", "energy_above_hull_meV_per_atom": 31, "magnetic_order": "ferromagnetic"}, "notes_on_the_results": {"notes": ["With 2% less and more volume (steps of 0.02 in ln V), and the shape and atoms relaxed, in the same magnetic order, the pressure changes by +1.18 and −1.10 GPa, which is a bulk modulus of 56.8 GPa. Each 1% of volume changes a by 0.32% and c by 0.36%.", "The integral of the spin density's size, which is 0.47 μB per atom, changes by −0.39% when squeezed and by +0.20% when stretched, so d ln m/d ln V is 0.15. The net moment changes by +0.022 and −0.020 μB per formula unit."]}, "run_times": {"this_property": ["r²SCAN relaxation in a fixed cell, 5 runs (9 atoms, 468 k-points, spin-polarised): from 40 s (2 steps) to 54 s (3 steps) on 16 vCPUs (Intel Xeon), summing to 4.0 min."]}}